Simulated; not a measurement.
{"formula": "Li2SrNbF8", "space_group": "I-4", "property": "band gap", "method": {"name": "HSE06, without phonons or spin–orbit coupling", "program": "dft", "known_error": "In our one test on a magnet of a 4d or 5d metal HSE06's gap was about 2 eV wider than the measured one, and in 44 magnetic insulators of 3d metals it missed by 0.7 eV on average."}, "notes": ["The least direct gap is taken within one spin.", "Excitations within a partly filled d shell can absorb light far below this gap.", "An atomic sphere holds only a third to three quarters of a 4d or 5d ion's spin.", "Coordinates of k are in the reciprocal axes of the conventional cell.", "The remaining notes are on the crystal's structure and ground state.", "r²SCAN can choose the wrong magnetic order, or give one to a crystal that really has none."], "caution": "The crystal's structure or ground state is in some doubt; see the notes after the results.", "structure": {"cell": {"a": 5.17, "c": 10.755}, "sites": [["Li", "2a", 0, 0, 0], ["Li", "2c", 0, 0.5, 0.25], ["Sr", "2b", 0, 0, 0.5], ["Nb", "2d", 0, 0.5, 0.75], ["F", "8g", 0.1261, 0.2906, 0.9064], ["F", "8g", 0.1864, 0.785, 0.3161]], "relaxed_in": "r²SCAN", "starting_structure": "a calculated one from the Open Quantum Materials Database"}, "values": {"band_gap_eV": 3.26, "gap_type": "indirect", "valence_top_at": "Γ", "conduction_bottom_at": "zone-boundary point k = (0.5, 0.5, 0)", "least_direct_gap_eV": 3.29, "least_direct_gap_at": "zone-boundary point k = (0.5, 0.5, 0)", "sizes_of_the_largest_moments_within_atomic_spheres_μB": {"Nb": 0.56}}, "ground_state": {"method": "r²SCAN", "program": "dft", "energy_above_hull_meV_per_atom": 6, "band_gap_eV": 1.67, "magnetic_order": "ferromagnetic", "kind_of_order_is_decided_in_this_method": false}, "notes_on_the_results": {"notes": ["Both edges belong to the majority spin.", "The remaining notes are on the crystal's structure and ground state.", "The magnetic order is undecided, since the lowest states are too close to rank with confidence.", "The gap depends on the order: in r²SCAN and on the same k-points, another state, with opposed spins and no net moment, has a gap that is 0.09 eV wider."]}, "run_times": {"this_property": ["HSE06 single point (12 atoms, 4×4×4 k-mesh, spin-polarised): 25 s on 16 vCPUs (Intel Xeon)."]}}